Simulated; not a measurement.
{"formula": "Rb2AgTaS4", "space_group": "Fddd", "property": "lattice thermal conductivity", "of": {"temperature_K": 600}, "method": {"name": "the phonons' Boltzmann equation with three-phonon, four-phonon and isotope scattering, and wave-like tunnelling between branches, on forces from r²SCAN+rVV10", "program": "The DFT code, phono3py 4.13 and FourPhonon 1.3, with our own scripts for the force constants", "known_error": "In our tests near 300 K, some in PBEsol, crystals that were too anharmonic for this method or had imaginary modes came out at 0.3 to 4 times the measured value."}, "notes": ["Wavevectors q are in the reciprocal axes of the conventional cell.", "The values leave out spin–orbit coupling.", "The remaining notes are on the crystal's structure and ground state.", "r²SCAN+rVV10 puts Cu's and Ag's filled d levels too high, so such a compound's gap is typically 0.6 to 1.1 eV too narrow, and can close."], "caution": "Some of these results are doubtful; see the notes after them.", "structure": {"origin_choice": 2, "cell": {"a": 5.923, "b": 13.451, "c": 23.282}, "sites": [["Rb", "16g", 0.125, 0.125, 0.4443], ["Ag", "8a", 0.125, 0.125, 0.125], ["Ta", "8b", 0.125, 0.125, 0.625], ["S", "32h", 0.09, 0.274, 0.9322]], "relaxed_in": "r²SCAN+rVV10", "starting_structure": "a measured one from the Crystallography Open Database"}, "values": {"conductivity_W_per_m_K": null}, "ground_state": {"method": "r²SCAN+rVV10", "program": "dft", "energy_above_hull_meV_per_atom": 0, "magnetic_order": "none"}, "notes_on_the_results": {"notes": ["The conductivity isn't settled, since at 600 K the calculated widths of its phonons are on average 20.5% of their frequencies, counting none as over 100%, and we trust this perturbation theory only up to 8%. Without four-phonon scattering, whose calculated rates are unsure once they are so high, the mean width would be 10.9%. The fitted force constants give no imaginary phonon.", "The solution itself came to 0.27 W/(m K), as a mean over directions. That and the figures below may be far off, and count as no values. In our tests, crystals that were too anharmonic mostly came out at 0.4 to 0.9 times their measured conductivities, but CuI at 4 times. The force constants were fitted to the forces in 86 randomly displaced supercells, with Born charges found by perturbation theory with r²SCAN.", "By direction, the solution came to 0.37 W/(m K) along a, 0.21 along b and 0.23 along c.", "The heat capacity is 1.40 MJ/(m³ K). In displacements as large as classical thermal motion's, the cubic forces are 29% of the harmonic ones. The strongest bonds set that figure, which says little of a loosely held atom. Over all the modes, most of which carry little heat, the phonons' widths are on average 20.5% of their frequencies, and would be 10.9% without four-phonon scattering. Four-phonon collisions make 39% of the scattering of those that carry the heat.", "Half of the heat is carried by phonons below 29 cm⁻¹, and nine tenths below 118, in a spectrum that reaches 430 and whose widest gap runs from 255 to 397. Half is carried by free paths of over 1.1 nm, in modes that hold 1.5% of the heat capacity. Half is carried by phonons that are faster than 1.4 km/s, and half by those that live longer than 0.94 ps. These medians follow whichever modes still carry the heat, so more scattering can raise them.", "By frequency, in steps of 20 cm⁻¹ from zero, the shares of the heat are 33, 28, 9, 7, 5, 9 and 5%, with 5% above 140. By branch, counted from the lowest at each wavevector, the first 6 carry 21, 16, 3, 12, 4 and 2%, and the other 42 together 41%.", "These are the 8 modes with the largest shares of the heat on this mesh of 540 wavevectors, each with its number of equivalent wavevectors, its frequency, speed and lifetime, and their joint share: branch 1 at q = (1/9, 0, 0), ×2, 8 cm⁻¹, 1.4 km/s, 26 ps, 3.6%; branch 4 at q = (1/9, 0, 0), ×2, 24 cm⁻¹, 3.7 km/s, 3.8 ps, 3.5%; branch 2 at q = (0, 0, 1/3), ×2, 6 cm⁻¹, 1.2 km/s, 44 ps, 3.1%; branch 1 at q = (1/9, 1/5, 0), ×4, 11 cm⁻¹, 1.4 km/s, 12 ps, 2.8%; branch 1 at q = (0, 1/5, 0), ×2, 6 cm⁻¹, 1.2 km/s, 32 ps, 2.3%; branch 2 at q = (1/9, 0, 1/3), ×4, 14 cm⁻¹, 1.9 km/s, 6.0 ps, 2.2%; branch 1 at q = (0, 0, 1/3), ×2, 6 cm⁻¹, 1.2 km/s, 32 ps, 2.2%; branch 4 at q = (1/9, 1/5, 0), ×4, 27 cm⁻¹, 3.3 km/s, 1.7 ps, 2.0%. The modes nearest Γ also stand for the longer waves that the mesh misses, so their shares, and those of the lowest frequencies, depend on the mesh. The four-phonon rates are sampled at random, so the lifetime and share of a mode that is scattered mostly that way can be far off.", "It would be 45% higher without four-phonon scattering, the same with one isotope of each element, and the same by relaxation times. Tunnelling between modes gives 61% of it, or 0.16 W/(m K), which is left out of the shares of the heat above. Our own correction for the longest sound waves, which phono3py's mesh samples poorly, gives 5% of the conductivity. In grains of 100 nm, whose walls scatter every phonon, it is 0.26 W/(m K), or 96% as much. That includes 0.16 W/(m K) of tunnelling, which was calculated again with the walls' scattering added to the modes' widths. Of the heat in those grains, tunnelling aside, half is carried below 32 cm⁻¹ and nine tenths below 127, and the lowest three branches carry 37%. With tunnelling, the conductivity within such a grain is 0.36 W/(m K) along a, 0.20 along b and 0.22 along c. Tunnelling isn't calculated again for the mean values without four-phonon scattering and with one isotope of each element, but is held at 0.16 W/(m K).", "By the fitted force constants, the lowest optical mode at Γ is 10 cm⁻¹, with 76% of its kinetic energy on Rb and 22% on S; and the lowest mode of the waves that double the cell, at the zone-boundary point q = (0, 0, 1), is 14 cm⁻¹, with 30% of its kinetic energy on Ta, 30% on Rb, 22% on S and 18% on Ag. Under 40 cm⁻¹ the fit can be off by tens of cm⁻¹, and can hide a weak instability. A mode can be low because its atoms are heavy, so these shares needn't show which atom is held most loosely.", "At 600 K its phonons are strongly damped. Heat then also shifts their frequencies, which is left out, and can change the value by a third or more.", "In its harmonic spectrum, by frozen waves, a mode at Γ or on the zone's boundary is too soft, beside the calculation's noise, to be sure of its frequency or that it's real."]}, "run_times": {"this_property": ["Drawing of randomly displaced supercells: 2 s on 4 vCPUs (AMD EPYC).", "r²SCAN+rVV10 single point, 90 runs: from 11 s (48 atoms, 6 k-points) to 72 s (80 atoms, 16 k-points) on 16 vCPUs, summing to 36 min.", "r²SCAN DFPT permittivity and Born charges with their ground state (16 atoms, 40 k-points, further k-points of its own for the field's response): 22 s on 16 vCPUs (AMD EPYC).", "phono3py and FourPhonon, phonon Boltzmann transport with three-phonon scattering and randomly sampled four-phonon processes, after a fit of force constants to given forces (16 atoms, 540 three-phonon q-points): 4.5 min on 16 vCPUs (AMD EPYC).", "Together these used 11 vCPU-hours."]}}